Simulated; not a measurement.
{"formula": "TlGa3I4", "space_group": "Cmmm", "property": "orbital make-up of the electronic states", "method": {"name": "r²SCAN+rVV10, with Löwdin's projections of the states", "program": "our DFT code", "known_error": "In our tests on 61 crystals, our DFT code and VASP agreed within 0.05 eV on a centre and 1 point on a share nine times in ten, but another choice of orbitals often changes a share by 10 to 60% of itself, and typically moves a centre by 0.1 eV, or by 0.3 for an early metal's d and 0.7 for a metal's p."}, "notes": ["Our DFT code projects the states on free atoms' orbitals, made orthogonal by Löwdin's method, and our own script averages over energy, so counts and shares are approximate.", "A shell's centre is the mean energy of the middle 80% of its filled states, over all its element's atoms, and its marks are the means around their 10% and 90% points. Its count includes its share of the bonds, so a formally empty shell has one too.", "Energies are from the valence-band top, and states are counted down to −17 eV. A shell may have gaps between its marks, so its centre is a mean and needn't be a level. Weight in a distant band can pull a mark far out, and the centre too.", "The shares of the highest filled and the lowest empty state are means over any states that are degenerate with them. Those within 0.3 eV can differ, since a flatter band nearby can outweigh that state.", "The rest of the states lies in shells that aren't named, such as most elements' outer s, or in no orbital, as between the atoms.", "These states are calculated without spin–orbit coupling, which would split I 5p and Tl 6p.", "The remaining notes are on the crystal's structure and ground state.", "Without spin–orbit coupling, the gap in r²SCAN+rVV10 of a halide of Tl or Pb is typically about 10% too narrow.", "With spin–orbit coupling a gap in r²SCAN+rVV10 is usually too narrow, so it needn't be nearer the real one than the gap without."], "values": {"filled_shells": {"Tl 6s": {"electrons_per_atom": 2.0, "centre_eV": -4.82, "lower_mark_eV": -6.1, "upper_mark_eV": -1.3}, "Tl 6p": {"electrons_per_atom": 1.0, "centre_eV": null, "lower_mark_eV": null, "upper_mark_eV": -1.2}, "Ga 4s": {"electrons_per_atom": 1.9, "centre_eV": -4.06, "lower_mark_eV": -5.8, "upper_mark_eV": -0.8}, "Ga 4p": {"electrons_per_atom": 1.1, "centre_eV": null, "lower_mark_eV": null, "upper_mark_eV": -1.7}, "I 5p": {"electrons_per_atom": 5.1, "centre_eV": -2.66, "lower_mark_eV": -5.0, "upper_mark_eV": -1.1}}, "shares_within_0.3_eV_of_the_valence_band_top_percent": {"I 5p": 53, "Ga 4s": 29, "Tl 6s": 12, "Tl 6p": 2, "Ga 4p": 2, "the rest": 2}, "shares_within_0.3_eV_of_the_conduction_band_bottom_percent": {"Ga 4p": 65, "Tl 6p": 15, "I 5p": 3, "Ga 4s": 1, "the rest": 17}, "shares_of_the_highest_filled_state_percent": {"I 5p": 56, "Ga 4s": 28, "Tl 6s": 15, "the rest": 1}, "shares_of_the_lowest_empty_state_percent": {"Ga 4p": 72, "Tl 6p": 10, "the rest": 18}}, "structure": {"cell": {"a": 9.4, "b": 13.246, "c": 4.665}, "sites": [["Tl", "2a", 0, 0, 0], ["Ga", "2b", 0.5, 0, 0], ["Ga", "4f", 0.25, 0.25, 0.5], ["I", "4h", 0.264, 0, 0.5], ["I", "4i", 0, 0.2568, 0]], "relaxed_in": "r²SCAN+rVV10", "starting_structure": "a calculated one from the Alexandria database"}, "ground_state": {"method": "r²SCAN+rVV10", "program": "our DFT code", "energy_above_hull_meV_per_atom": 126, "magnetic_order": "none"}, "notes_on_the_results": {"notes": ["Part of Tl 6p lies far down, among the s bands, which pull its lower mark down to −12.9 eV, and can pull its centre too, which comes out at −4.39 eV, so neither is given as a value.", "Part of Ga 4p lies far down, among the s bands, which pull its lower mark down to −12.9 eV, and can pull its centre too, which comes out at −4.16 eV, so neither is given as a value."]}, "run_times": {"this_property": ["Our DFT code, r²SCAN+rVV10 single point with density of states (8 atoms, 96 k-points, 768-point k-mesh for the density of states): 26 s on 16 vCPUs (Intel Xeon)."]}}